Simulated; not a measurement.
{"material": "Ta₂B on AlGaN₂(0001)", "family": "contacts to nitride semiconductors", "design": {"semiconductor": "AlGaN2", "face": "(0001)", "contact": "Ta2B"}, "name": "Ta₂B on AlGaN₂(0001)", "semiconductor": "AlGaN2", "semiconductor_face": "(0001)", "contact": "Ta2B", "contact_structure": "relaxed from COD 1511330", "contact_space_group": "I4/mcm", "spin": "none, so any magnetic order is left out", "terminating_element": null, "segregated_element": null, "method": "Periodic cells of alternating semiconductor and contact, each with two interfaces and its own orientation of the contact, which takes the strain. The learned potential PET-MAD chose each cell's endings and arrangement. Our DFT code then relaxed all but the semiconductor's middle in r²SCAN (PAW, 480 eV). A barrier joins r²SCAN's Fermi level to the bulk's HSE06 band edges through the electrostatic potential in that middle, with spin–orbit coupling in the valence edge. It is the named face's, and the interface energy is the mean of that face's and the opposite one's. The interface energy is against the bulk semiconductor and the strained contact, whose strain energy is the learned potential's, at the chemical potentials given, which are in the middle of any range that is left free, and against the pure element for any added atoms. That with no reservoir has each cell at the potentials that favour it least, of those that the two crystals allow with the difference between the two mixed elements held as given. A relaxation has settled once its forces are under 0.12 eV/Å and the next step promises under 0.03 eV, or once they are under 0.35 eV/Å and two steps have gained under 0.03 eV.", "check_against_measurements": {"summary": "This method failed its comparison with measurements on such contacts. Against published electron barriers of 13 contacts on GaN and AlN, it was 1.16 eV off (root mean square), though studies of n-type and p-type layers differ by more than that among themselves. Within one study, the difference between two contacts was 1.00 eV off, which is worse than the 0.42 eV of predicting none. AlGaN₂, BN, most compounds and interface energies are unchecked. That comparison came before the search was made to favour stoichiometric faces, and a rerun of most of its cases was still worse than predicting none. The calculated gaps of GaN and AlN are 3.15 and 5.61 eV, against a measured 3.43 (Liu et al., MRS Proceedings) and 6.02 (Physical Review B 82, 075208, 2010). So these values are this method's, and aren't known to be a real contact's.", "properties": {}}, "notes": ["across this face the ordered alloy is a stack of pure planes, and each face is tried with only three of its four endings, so which parent compound's layer the contact meets, and a surplus of up to a plane, needn't be a preference", "on this polar face the barrier is rough, as the potential's slope in the semiconductor's middle is followed in a straight line to the face", "every interface is clean and at 0 K; the search lets the outer 3 to 4 Å of each crystal mix, which for a reactive metal can take up most or all of the contact, as that may be only 11 Å thick", "the search is short and can miss the lowest arrangement, and the barriers have no image lowering or band bending", "the k-mesh is shifted to leave out the zone's centre, so states at a band's very edge aren't sampled; a negative barrier means that the Fermi level lies in the band, and its size is rough", "VASP supplied the band edges' small steps from the k-mesh to the true extrema, and the spin–orbit shift", "the two mixed elements' chemical potentials differ as the energies of formation of AlN and GaN do, or as nearly as the contact allows", "in choosing the cells, any more or less N than a stoichiometric face has was priced at whichever end of the semiconductor's range of chemical potentials favours it least", "AlGaN₂ is an ordered crystal, which stands for the alloy with equal parts", "the search could add or remove outer atoms, so the element that meets the contact needn't be the one that usually ends this face"], "caution": "Some of these results are doubtful; see the notes after them.", "electron_barrier_eV": 1.19, "hole_barrier_eV": 2.99, "hse06_band_gap_eV": 4.18, "interface_energy_J_per_m2": 1.55, "interface_energy_with_no_reservoir_J_per_m2": 2.41, "values_are": "means over the cells", "cells_without_a_result": 0, "barrier_standard_error_eV": 0.19, "barrier_standard_error_is": "from the 0.27 eV by which such a contact's cells usually scatter", "chemical_potentials_against_the_elements_eV": {"Al": -2.6, "Ga": -0.65, "N": -0.65, "Ta": -0.44, "B": -0.88}, "cells": [{"contact_face": "(110)", "contact_strains_percent": [1.7, -1.2], "area_angstrom2": 60.0, "formula": "Al28B18Ga28N62Ta45", "electron_barrier_eV": 1.03, "hole_barrier_eV": 3.15, "interface_energy_J_per_m2": 1.69, "rough_electron_barrier_at_the_opposite_face_eV": 0.79, "k_mesh": [4, 4, 1], "largest_force_eV_per_angstrom": 0.092, "relaxation_settled": true, "thickest_mixed_layer_angstrom": 0.9, "contact_atoms": 63, "contact_atoms_over_3.6_angstrom_from_the_semiconductors": 42, "structure_from_the_learned_potential": {"lattice_angstrom": [[-1.573, 8.172, 0.0], [-6.291, -5.448, 0.0], [1.61, -0.726, 36.265]], "species": ["Ta", "Ta", "Ta", "B", "B", "B", "B", "B", "B", "Ta", "Ta", "Ta", "Ta", "Ta", "Ta", "Ta", "Ta", "Ta", "N", "N", "N", "N", "N", "N", "N", "Ga", "Ga", "Ga", "Ga", "Ga", "Ga", "Ga", "N", "N", "N", "N", "N", "N", "N", "Al", "Al", "Al", "Al", "Al", "Al", "Al", "N", "N", "N", "N", "N", "N", "N", "Ga", "Ga", "Ga", "Ga", "Ga", "Ga", "Ga", "N", "N", "N", "N", "N", "N", "N", "Al", "Al", "Al", "Al", "Al", "Al", "Al", "N", "N", "N", "N", "N", "N", "N", "Ga", "Ga", "Ga", "Ga", "Ga", "Ga", "Ga", "N", "N", "N", "N", "N", "N", "N", "Al", "Al", "Al", "Al", "Al", "Al", "Al", "N", "N", "N", "N", "N", "N", "N", "Ga", "Ga", "Ga", "Ga", "Ga", "Ga", "Ga", "Al", "N", "Al", "N", "N", "N", "N", "Al", "Al", "N", "Al", "Al", "N", "Al", "Ta", "N", "N", "N", "N", "N", "Ta", "Ta", "N", "Ta", "Ta", "Ta", "Ta", "Ta", "Ta", "Ta", "Ta", "Ta", "B", "B", "B", "B", "B", "B", "Ta", "Ta", "Ta", "Ta", "Ta", "Ta", "Ta", "Ta", "Ta", "Ta", "Ta", "Ta", "B", "B", "B", "B", "B", "B", "Ta", "Ta", "Ta", "Ta", "Ta", "Ta", "Ta", "Ta", "Ta"], "cartesian_positions_angstrom": [[-4.98, -1.324, -15.075], [-3.394, 3.197, -15.066], [-1.819, 7.741, -15.062], [-5.503, -3.64, -14.437], [-5.201, 4.891, -14.435], [-2.064, 1.273, -14.398], [-3.906, 0.91, -14.393], [-2.35, 5.46, -14.374], [-6.794, 0.354, -14.369], [-2.586, -0.993, -13.643], [-5.726, 2.622, -13.632], [-1.019, 3.54, -13.614], [-0.471, 0.844, -12.532], [-3.656, 4.54, -12.521], [-5.234, -0.032, -12.517], [-4.706, -2.739, -12.399], [-3.117, 1.798, -12.359], [-1.554, 6.306, -12.308], [-1.622, 8.116, -10.625], [-6.315, 0.061, -10.626], [-3.069, 5.422, -10.625], [-3.278, 0.097, -10.611], [-4.576, 2.782, -10.614], [-1.594, 2.57, -10.606], [-4.714, -2.728, -10.36], [-1.69, -0.894, -9.962], [-6.217, 1.899, -9.958], [-1.532, 4.429, -9.942], [-6.318, -3.668, -9.808], [-4.67, 4.532, -9.801], [-4.74, -0.873, -9.797], [-3.148, 1.816, -9.665], [-1.598, -0.912, -7.986], [-6.28, 1.838, -7.983], [-1.556, 4.519, -7.972], [-6.299, -3.646, -7.893], [-4.701, 4.539, -7.889], [-4.725, -0.895, -7.887], [-3.145, 1.816, -7.795], [-1.583, 8.152, -7.344], [-3.123, 5.45, -7.34], [-6.302, 0.02, -7.338], [-4.719, -2.726, -7.308], [-1.558, 2.736, -7.271], [-3.14, -0.02, -7.273], [-4.737, 2.729, -7.272], [-4.72, -2.724, -5.44], [-6.297, 0.01, -5.458], [-3.143, -0.009, -5.416], [-4.73, 2.727, -5.415], [-0.006, -0.009, -5.463], [-1.567, 2.732, -5.414], [-3.136, 5.45, -5.459], [-6.287, -3.641, -4.751], [-1.57, 4.549, -4.747], [-4.728, -0.907, -4.751], [-6.301, 1.817, -4.747], [-1.568, -0.914, -4.746], [-3.146, 1.817, -4.745], [-4.713, 4.549, -4.751], [-6.291, -3.632, -2.798], [-1.573, 4.54, -2.798], [-4.718, -0.908, -2.798], [-6.291, 1.816, -2.798], [-1.573, -0.908, -2.798], [-3.145, 1.816, -2.798], [-4.718, 4.54, -2.798], [-4.718, -2.724, -2.226], [-6.291, 0.0, -2.226], [-3.145, 0.0, -2.226], [-4.718, 2.724, -2.226], [0.0, 0.0, -2.226], [-1.573, 2.724, -2.226], [-3.145, 5.448, -2.226], [-4.718, -2.724, -0.334], [-6.291, 0.0, -0.334], [-3.145, 0.0, -0.334], [-4.718, 2.724, -0.334], [0.0, 0.0, -0.334], [-1.573, 2.724, -0.334], [-3.145, 5.448, -0.334], [-6.291, -3.632, 0.334], [-1.573, 4.54, 0.334], [-4.718, -0.908, 0.334], [-6.291, 1.816, 0.334], [-1.573, -0.908, 0.334], [-3.145, 1.816, 0.334], [-4.718, 4.54, 0.334], [-6.291, -3.632, 2.3], [-1.573, 4.54, 2.3], [-4.718, -0.908, 2.3], [-6.291, 1.816, 2.3], [-1.573, -0.908, 2.3], [-3.145, 1.816, 2.3], [-4.718, 4.54, 2.3], [-4.718, -2.724, 2.872], [-6.291, 0.0, 2.872], [-3.145, 0.0, 2.872], [-4.718, 2.724, 2.872], [0.0, 0.0, 2.872], [-1.573, 2.724, 2.872], [-3.145, 5.448, 2.872], [-4.704, -2.715, 4.766], [-6.265, 0.017, 4.808], [-3.173, -0.015, 4.8], [-4.744, 2.737, 4.793], [0.017, -0.019, 4.793], [-1.589, 2.703, 4.813], [-3.131, 5.48, 4.73], [-6.247, -3.646, 5.354], [-1.573, 4.568, 5.32], [-4.731, -0.937, 5.487], [-6.28, 1.823, 5.494], [-1.579, -0.892, 5.399], [-3.208, 1.798, 5.394], [-4.706, 4.563, 5.516], [-1.61, 2.714, 7.581], [-1.677, 4.528, 7.301], [-3.35, 5.332, 7.604], [-1.621, -0.962, 7.405], [-6.305, -3.673, 7.331], [-4.802, -0.962, 7.525], [-3.21, 1.768, 7.45], [-3.194, -0.076, 8.036], [-1.666, 8.183, 8.013], [-6.322, 1.808, 7.645], [-6.449, -0.109, 8.07], [-4.924, -2.768, 8.204], [-4.734, 4.575, 8.652], [-4.682, 2.654, 8.312], [-1.841, 1.668, 10.101], [-2.818, -0.204, 9.953], [-6.9, -0.205, 9.907], [-6.396, -5.073, 9.925], [-5.302, -2.538, 10.05], [-4.513, 1.92, 10.052], [-3.332, -2.164, 10.359], [-6.536, 1.64, 10.35], [-2.294, 3.349, 11.018], [-5.974, -1.213, 11.526], [-2.264, 5.188, 11.802], [-5.443, -3.964, 11.705], [-3.965, 0.544, 11.755], [-1.287, -0.388, 11.645], [-4.373, 3.343, 11.591], [-1.779, 2.424, 12.908], [-3.364, -2.083, 13.04], [-6.512, 1.584, 13.051], [-3.588, 4.179, 13.718], [-5.178, -0.373, 13.694], [-6.748, -4.904, 13.699], [-7.042, -0.724, 13.684], [-2.34, 0.176, 13.716], [-5.471, 3.809, 13.694], [-2.553, 6.433, 14.403], [-4.095, 1.884, 14.368], [-5.72, -2.664, 14.363], [-2.034, 3.764, 15.653], [-3.618, -0.772, 15.674], [-6.757, 2.863, 15.679], [-4.66, 4.669, 15.823], [-6.233, 0.132, 15.812], [-1.518, 1.048, 15.82], [-4.151, 2.018, 17.106], [-5.722, -2.521, 17.104], [-2.577, 6.56, 17.113], [-5.959, 3.719, 17.792], [-7.528, -0.824, 17.783], [-2.813, 0.088, 17.793], [-3.098, 4.266, 17.783], [-4.679, -0.272, 17.793], [-6.249, -4.811, 17.794], [-3.338, -2.201, 18.462], [-6.483, 1.429, 18.463], [-1.764, 2.341, 18.466], [-4.395, 3.31, 19.74], [-5.97, -1.226, 19.76], [-1.249, -0.318, 19.755], [-5.445, -3.953, 19.925], [-2.296, 5.126, 19.912], [-3.872, 0.587, 19.928]]}, "structure_relaxed_in_r2scan": {"lattice_angstrom": [[-1.573, 8.172, 0.0], [-6.291, -5.448, 0.0], [1.835, -0.598, 36.25]], "species": ["Ta", "Ta", "Ta", "B", "B", "B", "B", "B", "B", "Ta", "Ta", "Ta", "Ta", "Ta", "Ta", "Ta", "Ta", "Ta", "N", "N", "N", "N", "N", "N", "N", "Ga", "Ga", "Ga", "Ga", "Ga", "Ga", "Ga", "N", "N", "N", "N", "N", "N", "N", "Al", "Al", "Al", "Al", "Al", "Al", "Al", "N", "N", "N", "N", "N", "N", "N", "Ga", "Ga", "Ga", "Ga", "Ga", "Ga", "Ga", "N", "N", "N", "N", "N", "N", "N", "Al", "Al", "Al", "Al", "Al", "Al", "Al", "N", "N", "N", "N", "N", "N", "N", "Ga", "Ga", "Ga", "Ga", "Ga", "Ga", "Ga", "N", "N", "N", "N", "N", "N", "N", "Al", "Al", "Al", "Al", "Al", "Al", "Al", "N", "N", "N", "N", "N", "N", "N", "Ga", "Ga", "Ga", "Ga", "Ga", "Ga", "Ga", "Al", "N", "Al", "N", "N", "N", "N", "Al", "Al", "N", "Al", "Al", "N", "Al", "Ta", "N", "N", "N", "N", "N", "Ta", "Ta", "N", "Ta", "Ta", "Ta", "Ta", "Ta", "Ta", "Ta", "Ta", "Ta", "B", "B", "B", "B", "B", "B", "Ta", "Ta", "Ta", "Ta", "Ta", "Ta", "Ta", "Ta", "Ta", "Ta", "Ta", "Ta", "B", "B", "B", "B", "B", "B", "Ta", "Ta", "Ta", "Ta", "Ta", "Ta", "Ta", "Ta", "Ta"], "cartesian_positions_angstrom": [[-4.929, -1.336, -15.135], [-3.363, 3.188, -15.14], [-1.772, 7.738, -15.12], [-5.524, -3.632, -14.482], [-5.108, 4.919, -14.491], [-1.973, 1.302, -14.462], [-3.912, 0.929, -14.451], [-2.37, 5.464, -14.437], [-6.696, 0.385, -14.441], [-2.549, -0.959, -13.706], [-5.69, 2.666, -13.699], [-0.991, 3.56, -13.707], [-0.43, 0.833, -12.552], [-3.59, 4.557, -12.551], [-5.201, -0.02, -12.552], [-4.668, -2.725, -12.449], [-3.07, 1.814, -12.406], [-1.505, 6.301, -12.391], [-1.6, 8.136, -10.604], [-6.31, 0.057, -10.622], [-3.082, 5.429, -10.61], [-3.262, 0.109, -10.562], [-4.57, 2.755, -10.537], [-1.622, 2.577, -10.518], [-4.715, -2.729, -10.374], [-1.678, -0.883, -9.981], [-6.211, 1.89, -9.952], [-1.538, 4.434, -9.951], [-6.319, -3.656, -9.818], [-4.678, 4.526, -9.822], [-4.737, -0.875, -9.824], [-3.154, 1.81, -9.646], [-1.593, -0.911, -7.959], [-6.285, 1.834, -7.943], [-1.557, 4.527, -7.942], [-6.294, -3.644, -7.872], [-4.704, 4.543, -7.874], [-4.728, -0.897, -7.877], [-3.147, 1.812, -7.748], [-1.584, 8.154, -7.348], [-3.124, 5.451, -7.348], [-6.301, 0.018, -7.341], [-4.717, -2.724, -7.321], [-1.559, 2.735, -7.284], [-3.142, -0.021, -7.285], [-4.736, 2.731, -7.282], [-4.718, -2.724, -5.426], [-6.294, 0.008, -5.44], [-3.143, -0.013, -5.402], [-4.729, 2.729, -5.4], [-0.006, -0.008, -5.444], [-1.564, 2.731, -5.401], [-3.136, 5.448, -5.444], [-6.286, -3.64, -4.761], [-1.569, 4.547, -4.757], [-4.727, -0.909, -4.76], [-6.3, 1.817, -4.756], [-1.568, -0.916, -4.756], [-3.146, 1.815, -4.761], [-4.713, 4.549, -4.761], [-6.291, -3.632, -2.798], [-1.573, 4.54, -2.798], [-4.718, -0.908, -2.798], [-6.291, 1.816, -2.798], [-1.573, -0.908, -2.798], [-3.145, 1.816, -2.798], [-4.718, 4.54, -2.798], [-4.718, -2.724, -2.226], [-6.291, 0.0, -2.226], [-3.145, 0.0, -2.226], [-4.718, 2.724, -2.226], [0.0, 0.0, -2.226], [-1.573, 2.724, -2.226], [-3.145, 5.448, -2.226], [-4.718, -2.724, -0.334], [-6.291, 0.0, -0.334], [-3.145, 0.0, -0.334], [-4.718, 2.724, -0.334], [0.0, 0.0, -0.334], [-1.573, 2.724, -0.334], [-3.145, 5.448, -0.334], [-6.291, -3.632, 0.334], [-1.573, 4.54, 0.334], [-4.718, -0.908, 0.334], [-6.291, 1.816, 0.334], [-1.573, -0.908, 0.334], [-3.145, 1.816, 0.334], [-4.718, 4.54, 0.334], [-6.291, -3.632, 2.3], [-1.573, 4.54, 2.3], [-4.718, -0.908, 2.3], [-6.291, 1.816, 2.3], [-1.573, -0.908, 2.3], [-3.145, 1.816, 2.3], [-4.718, 4.54, 2.3], [-4.718, -2.724, 2.872], [-6.291, 0.0, 2.872], [-3.145, 0.0, 2.872], [-4.718, 2.724, 2.872], [0.0, 0.0, 2.872], [-1.573, 2.724, 2.872], [-3.145, 5.448, 2.872], [-4.692, -2.714, 4.768], [-6.278, 0.012, 4.776], [-3.149, -0.026, 4.751], [-4.724, 2.728, 4.77], [0.023, -0.014, 4.765], [-1.571, 2.733, 4.766], [-3.17, 5.45, 4.757], [-6.261, -3.632, 5.372], [-1.59, 4.581, 5.388], [-4.714, -0.908, 5.471], [-6.273, 1.814, 5.478], [-1.562, -0.91, 5.427], [-3.16, 1.785, 5.369], [-4.718, 4.533, 5.491], [-1.601, 2.762, 7.654], [-1.631, 4.576, 7.336], [-3.176, 5.488, 8.095], [-1.507, -0.895, 7.359], [-6.269, -3.596, 7.321], [-4.714, -0.889, 7.442], [-3.14, 1.761, 7.302], [-3.071, -0.033, 8.016], [-1.553, 8.234, 7.946], [-6.272, 1.794, 7.505], [-6.35, -0.086, 8.024], [-4.756, -2.692, 8.084], [-4.744, 4.502, 7.489], [-4.615, 2.663, 8.043], [-1.447, 1.749, 10.06], [-2.593, 0.028, 9.903], [-6.672, -0.119, 9.88], [-6.112, -5.01, 9.857], [-5.026, -2.467, 9.97], [-4.402, 2.201, 9.887], [-3.098, -1.941, 10.408], [-6.298, 1.752, 10.302], [-2.094, 3.408, 10.911], [-5.717, -1.065, 11.517], [-2.033, 5.29, 11.54], [-5.147, -3.819, 11.638], [-3.709, 0.681, 11.664], [-1.018, -0.212, 11.652], [-4.134, 3.426, 11.568], [-1.515, 2.549, 12.858], [-3.1, -1.963, 12.988], [-6.265, 1.69, 12.994], [-3.215, 4.354, 13.651], [-4.886, -0.217, 13.628], [-6.409, -4.748, 13.661], [-6.876, -0.6, 13.619], [-2.16, 0.315, 13.667], [-5.303, 3.939, 13.645], [-2.31, 6.59, 14.311], [-3.843, 2.057, 14.296], [-5.474, -2.5, 14.31], [-1.781, 3.902, 15.63], [-3.375, -0.627, 15.647], [-6.511, 3.012, 15.65], [-4.401, 4.811, 15.723], [-5.979, 0.274, 15.728], [-1.265, 1.182, 15.732], [-3.889, 2.137, 17.046], [-5.456, -2.395, 17.053], [-2.313, 6.678, 17.05], [-5.638, 3.88, 17.724], [-7.214, -0.661, 17.723], [-2.497, 0.251, 17.728], [-2.899, 4.408, 17.725], [-4.478, -0.128, 17.732], [-6.051, -4.672, 17.732], [-3.084, -2.028, 18.399], [-6.228, 1.609, 18.4], [-1.51, 2.513, 18.389], [-4.141, 3.461, 19.7], [-5.714, -1.077, 19.717], [-0.991, -0.169, 19.714], [-5.185, -3.798, 19.829], [-2.034, 5.283, 19.824], [-3.607, 0.74, 19.841]]}}, {"contact_face": "(301)", "contact_strains_percent": [0.2, -5.9], "area_angstrom2": 42.8, "formula": "Al20B14Ga20N45Ta27", "electron_barrier_eV": 1.36, "hole_barrier_eV": 2.82, "interface_energy_J_per_m2": 1.4, "rough_electron_barrier_at_the_opposite_face_eV": 1.26, "k_mesh": [6, 4, 1], "largest_force_eV_per_angstrom": 0.078, "relaxation_settled": true, "thickest_mixed_layer_angstrom": 0.0, "contact_atoms": 41, "contact_atoms_over_3.6_angstrom_from_the_semiconductors": 25, "structure_from_the_learned_potential": {"lattice_angstrom": [[0.0, 5.448, 0.0], [-7.864, -2.724, 0.0], [0.949, 2.286, 34.477]], "species": ["B", "Ta", "Ta", "B", "Ta", "Ta", "B", "B", "Ta", "Ta", "Ta", "Ta", "B", "N", "N", "N", "N", "N", "Ga", "Ga", "Ga", "Ga", "Ga", "N", "N", "N", "N", "N", "Al", "Al", "Al", "Al", "Al", "N", "N", "N", "N", "N", "Ga", "Ga", "Ga", "Ga", "Ga", "N", "N", "N", "N", "N", "Al", "Al", "Al", "Al", "Al", "N", "N", "N", "N", "N", "Ga", "Ga", "Ga", "Ga", "Ga", "N", "N", "N", "N", "N", "Al", "Al", "Al", "Al", "Al", "N", "N", "N", "N", "N", "Ga", "Ga", "Ga", "Ga", "Ga", "Al", "N", "N", "N", "N", "Al", "Al", "Al", "N", "Al", "N", "N", "N", "N", "Ta", "N", "B", "Ta", "Ta", "Ta", "Ta", "B", "B", "Ta", "Ta", "B", "Ta", "Ta", "B", "Ta", "Ta", "B", "Ta", "Ta", "B", "Ta", "Ta", "B", "Ta", "Ta", "B", "Ta", "Ta"], "cartesian_positions_angstrom": [[-2.14, 3.996, -15.64], [-0.96, 0.452, -15.029], [-6.196, 2.099, -15.081], [-4.976, -1.381, -14.488], [-3.272, 2.376, -14.155], [-0.532, 3.104, -14.023], [-6.722, -1.443, -13.927], [-1.612, 1.388, -12.982], [-2.992, -0.371, -12.775], [-5.774, 0.312, -12.839], [-0.03, 5.365, -12.415], [-5.193, 3.013, -12.376], [-1.59, 2.818, -12.005], [-3.141, -0.038, -10.642], [-6.252, 0.006, -10.653], [-1.6, 2.746, -10.528], [-4.722, 2.725, -10.434], [-0.022, 5.43, -10.398], [-3.149, 1.761, -9.902], [-7.82, -0.869, -9.89], [-4.71, -0.87, -9.842], [-1.629, 4.546, -9.8], [-6.288, 1.762, -9.806], [-3.136, 1.801, -7.941], [-7.855, -0.891, -7.937], [-4.716, -0.898, -7.908], [-1.59, 4.537, -7.884], [-6.291, 1.805, -7.887], [-4.707, 2.72, -7.327], [-0.003, 0.008, -7.323], [-1.573, 2.714, -7.314], [-3.152, 0.006, -7.291], [-6.292, -0.004, -7.291], [-6.294, -0.003, -5.423], [-3.149, 0.003, -5.423], [-4.715, 2.726, -5.446], [-0.001, 0.004, -5.443], [-1.574, 2.722, -5.439], [-7.867, -0.909, -4.748], [-4.719, -0.91, -4.747], [-6.29, 1.82, -4.756], [-1.571, 4.54, -4.754], [-3.147, 1.82, -4.748], [-7.864, -0.908, -2.798], [-4.718, -0.908, -2.798], [-6.291, 1.816, -2.798], [-1.573, 4.54, -2.798], [-3.145, 1.816, -2.798], [-6.291, 0.0, -2.226], [-3.145, 0.0, -2.226], [-4.718, 2.724, -2.226], [0.0, 0.0, -2.226], [-1.573, 2.724, -2.226], [-6.291, 0.0, -0.334], [-3.145, 0.0, -0.334], [-4.718, 2.724, -0.334], [0.0, 0.0, -0.334], [-1.573, 2.724, -0.334], [-7.864, -0.908, 0.334], [-4.718, -0.908, 0.334], [-6.291, 1.816, 0.334], [-1.573, 4.54, 0.334], [-3.145, 1.816, 0.334], [-7.864, -0.908, 2.3], [-4.718, -0.908, 2.3], [-6.291, 1.816, 2.3], [-1.573, 4.54, 2.3], [-3.145, 1.816, 2.3], [-6.291, 0.0, 2.872], [-3.145, 0.0, 2.872], [-4.718, 2.724, 2.872], [0.0, 0.0, 2.872], [-1.573, 2.724, 2.872], [-6.298, 0.01, 4.768], [-3.147, -0.006, 4.762], [-4.724, 2.72, 4.793], [-0.003, 0.002, 4.791], [-1.561, 2.727, 4.768], [-7.857, -0.9, 5.435], [-4.73, -0.891, 5.402], [-6.302, 1.81, 5.436], [-1.583, 4.535, 5.425], [-3.124, 1.809, 5.395], [-3.177, 0.005, 7.942], [-3.101, 1.798, 7.364], [-1.604, 4.534, 7.405], [-4.736, -0.889, 7.366], [-7.845, -0.896, 7.407], [-0.053, 0.018, 7.946], [-4.668, 2.731, 7.815], [-1.548, 2.721, 7.99], [-6.296, 1.81, 7.48], [-6.285, -0.031, 8.049], [-0.113, 0.035, 9.816], [-4.456, 2.804, 9.675], [-1.48, 2.71, 9.871], [-6.273, 0.05, 9.996], [-6.211, 2.0, 10.475], [-3.327, -0.167, 9.894], [-3.741, 3.93, 10.154], [-1.584, 4.525, 11.04], [-3.009, 1.787, 11.066], [-0.04, 1.816, 11.101], [-4.896, -0.426, 11.728], [-6.294, -2.063, 12.238], [-1.383, 0.73, 12.732], [-7.558, 1.647, 13.06], [-4.843, 2.075, 13.246], [-3.078, 0.474, 13.146], [-7.229, -1.067, 13.984], [-2.021, 2.691, 13.761], [-6.054, 0.787, 14.737], [-1.648, -0.196, 14.946], [-4.346, -0.98, 14.744], [0.031, 3.521, 15.293], [-3.942, 1.643, 15.785], [-6.552, 2.687, 15.913], [-2.753, 3.55, 16.383], [-6.221, -0.179, 16.819], [-1.053, 1.788, 16.607], [-4.485, 3.553, 17.045], [-0.706, 4.4, 17.549], [-3.27, -0.01, 17.712], [-7.32, -1.893, 18.189], [-2.912, 2.6, 18.656], [-5.587, 1.824, 18.442]]}, "structure_relaxed_in_r2scan": {"lattice_angstrom": [[0.0, 5.448, 0.0], [-7.864, -2.724, 0.0], [1.091, 2.302, 34.492]], "species": ["B", "Ta", "Ta", "B", "Ta", "Ta", "B", "B", "Ta", "Ta", "Ta", "Ta", "B", "N", "N", "N", "N", "N", "Ga", "Ga", "Ga", "Ga", "Ga", "N", "N", "N", "N", "N", "Al", "Al", "Al", "Al", "Al", "N", "N", "N", "N", "N", "Ga", "Ga", "Ga", "Ga", "Ga", "N", "N", "N", "N", "N", "Al", "Al", "Al", "Al", "Al", "N", "N", "N", "N", "N", "Ga", "Ga", "Ga", "Ga", "Ga", "N", "N", "N", "N", "N", "Al", "Al", "Al", "Al", "Al", "N", "N", "N", "N", "N", "Ga", "Ga", "Ga", "Ga", "Ga", "Al", "N", "N", "N", "N", "Al", "Al", "Al", "N", "Al", "N", "N", "N", "N", "Ta", "N", "B", "Ta", "Ta", "Ta", "Ta", "B", "B", "Ta", "Ta", "B", "Ta", "Ta", "B", "Ta", "Ta", "B", "Ta", "Ta", "B", "Ta", "Ta", "B", "Ta", "Ta", "B", "Ta", "Ta"], "cartesian_positions_angstrom": [[-2.268, 4.014, -15.578], [-1.034, 0.438, -15.022], [-6.278, 2.107, -15.096], [-5.045, -1.384, -14.483], [-3.357, 2.322, -14.164], [-0.6, 3.099, -14.016], [-6.792, -1.468, -13.911], [-1.68, 1.384, -12.96], [-3.011, -0.428, -12.909], [-5.824, 0.309, -12.889], [-0.068, 5.353, -12.422], [-5.211, 2.998, -12.364], [-1.502, 2.814, -11.976], [-3.145, -0.054, -10.628], [-6.251, 0.015, -10.621], [-1.579, 2.748, -10.503], [-4.719, 2.727, -10.405], [-0.024, 5.446, -10.376], [-3.142, 1.744, -9.931], [-7.81, -0.864, -9.88], [-4.702, -0.862, -9.855], [-1.636, 4.558, -9.808], [-6.295, 1.771, -9.818], [-3.129, 1.8, -7.927], [-7.852, -0.89, -7.906], [-4.715, -0.896, -7.887], [-1.586, 4.538, -7.864], [-6.287, 1.807, -7.868], [-4.7, 2.722, -7.342], [0.001, 0.007, -7.328], [-1.573, 2.716, -7.319], [-3.149, 0.008, -7.299], [-6.286, -0.001, -7.295], [-6.289, -0.002, -5.41], [-3.145, 0.003, -5.412], [-4.71, 2.724, -5.437], [0.003, 0.004, -5.43], [-1.571, 2.721, -5.425], [-7.864, -0.909, -4.756], [-4.715, -0.912, -4.757], [-6.286, 1.82, -4.765], [-1.568, 4.54, -4.762], [-3.144, 1.819, -4.757], [-7.864, -0.908, -2.798], [-4.718, -0.908, -2.798], [-6.291, 1.816, -2.798], [-1.573, 4.54, -2.798], [-3.145, 1.816, -2.798], [-6.291, 0.0, -2.226], [-3.145, 0.0, -2.226], [-4.718, 2.724, -2.226], [0.0, 0.0, -2.226], [-1.573, 2.724, -2.226], [-6.291, 0.0, -0.334], [-3.145, 0.0, -0.334], [-4.718, 2.724, -0.334], [0.0, 0.0, -0.334], [-1.573, 2.724, -0.334], [-7.864, -0.908, 0.334], [-4.718, -0.908, 0.334], [-6.291, 1.816, 0.334], [-1.573, 4.54, 0.334], [-3.145, 1.816, 0.334], [-7.864, -0.908, 2.3], [-4.718, -0.908, 2.3], [-6.291, 1.816, 2.3], [-1.573, 4.54, 2.3], [-3.145, 1.816, 2.3], [-6.291, 0.0, 2.872], [-3.145, 0.0, 2.872], [-4.718, 2.724, 2.872], [0.0, 0.0, 2.872], [-1.573, 2.724, 2.872], [-6.298, 0.006, 4.757], [-3.147, -0.01, 4.751], [-4.723, 2.718, 4.782], [-0.005, -0.0, 4.781], [-1.562, 2.726, 4.758], [-7.857, -0.901, 5.444], [-4.73, -0.892, 5.413], [-6.304, 1.805, 5.445], [-1.586, 4.533, 5.44], [-3.122, 1.802, 5.402], [-3.188, 0.001, 7.972], [-3.106, 1.788, 7.347], [-1.61, 4.532, 7.404], [-4.742, -0.893, 7.36], [-7.848, -0.893, 7.399], [-0.052, 0.021, 7.954], [-4.673, 2.724, 7.816], [-1.559, 2.711, 8.007], [-6.303, 1.806, 7.447], [-6.287, -0.027, 8.074], [-0.108, 0.062, 9.817], [-4.462, 2.768, 9.646], [-1.468, 2.7, 9.874], [-6.267, 0.068, 10.019], [-6.223, 2.018, 10.503], [-3.355, -0.179, 9.899], [-3.732, 3.867, 10.224], [-1.576, 4.517, 10.993], [-3.028, 1.738, 11.085], [-0.055, 1.87, 11.138], [-4.908, -0.428, 11.697], [-6.317, -2.057, 12.244], [-1.373, 0.713, 12.718], [-7.589, 1.647, 13.1], [-4.867, 2.122, 13.26], [-3.102, 0.485, 13.168], [-7.217, -1.014, 14.017], [-2.018, 2.711, 13.722], [-6.035, 0.828, 14.772], [-1.637, -0.15, 14.958], [-4.347, -0.908, 14.779], [0.045, 3.568, 15.345], [-3.907, 1.7, 15.799], [-6.529, 2.722, 15.936], [-2.705, 3.59, 16.389], [-6.199, -0.132, 16.847], [-1.025, 1.819, 16.632], [-4.47, 3.586, 17.068], [-0.674, 4.442, 17.589], [-3.233, 0.016, 17.696], [-7.267, -1.867, 18.207], [-2.862, 2.622, 18.656], [-5.532, 1.834, 18.482]]}}], "notes_on_the_results": {"notes": ["in cells 1 and 2 the two interfaces together hold much more N than the semiconductor's formula gives, as the search could add and remove atoms; a real contact with less N to draw on could have another barrier", "the search could add or remove atoms at the chemical potentials given, as if from a reservoir, and the interface energy includes what that gained; had the two crystals been their only source, with pure elements left over or the alloy's proportions shifted, the same cells would give 2.41 J/m², or less if those elements reacted in turn"]}, "run_times": ["structure search with the learned potential PET-MAD, 4 runs (126 to 192 atoms): 822 to 1,260 s each on 16 vCPUs (AMD EPYC).", "r²SCAN relaxation in our DFT code, 2 runs (126 to 181 atoms): 174 to 527 s each on 16 vCPUs (AMD EPYC).", "r²SCAN single point in our DFT code (181 atoms): 743 s on 16 vCPUs (AMD EPYC).", "r²SCAN single point in our DFT code (126 atoms): 132 s on 16 vCPUs (AMD EPYC)."]}